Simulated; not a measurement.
{"formula": "Zn3BeSe4", "space_group": "I-42m", "property": "point defect", "of": {"defect": "V on Zn's site", "site": ["Zn", "4d", 0, 0.5, 0.25]}, "method": {"name": "r²SCAN supercell at one k-point, searched from several starting structures in PBEsol, corrected for its size, and set against HSE06's band edges", "program": "VASP 6.6.1, with our DFT code for the band edges and the permittivity, and pydefect 0.10.1 for the correction", "known_error": "Twenty-nine levels of Ti to Cu, nearly all in tetrahedral semiconductors, were 0.2 eV from measured ones on average, but both in gaps of over 3.5 eV were 0.8 too high; formation energies were 0.5 eV off for Schottky and Frenkel pairs, nearly all in halides, and a like calculation of neutral oxygen vacancies was 0.8 eV off."}, "notes": ["Where V has a partly filled d or f shell, its levels are less sure, since r²SCAN misplaces such a shell.", "The remaining notes are on the crystal's structure and ground state.", "The gap in r²SCAN is typically 20 to 30% too narrow, by our tests."], "caution": "Some of these results are doubtful; see the notes after them.", "values": {"host_band_gap_eV": 2.98, "stable_charges": [1, 0], "transition_levels": [{"charges": "+1/0", "above_valence_band_eV": 1.49, "below_conduction_band_eV": 1.49}], "formation_energy_with_fermi_level_at_valence_band_top_eV": {"+3": 0.65, "+2": 0.0, "+1": -0.25, "0": 1.24, "-1": 4.34, "-2": 7.28, "-3": 11.16}, "formation_energy_with_fermi_level_in_mid_gap_eV": 1.24, "growth_for_these_energies": {"favours_the_defect": "most", "chemical_potentials_from_elements_at_0_K_eV": {"V": -0.42, "Zn": 0.0}, "in_equilibrium_with": ["the phases into which the crystal would decompose, in its place", "solid ZnSe from the Materials Project", "solid VSe from the Materials Project"]}, "unpaired_electrons": {"+1": 2, "0": 3}, "capture_of_a_carrier": {"charge_before": 0, "captures": "hole", "zero_phonon_line_eV": 1.49, "relaxation_energy_eV": 0.39, "mean_phonon_energy_meV": 28, "huang_rhys_factor": 13.9, "classical_barrier_to_nonradiative_capture_eV": 0.76, "emission_peak_if_radiative_eV": 1.1, "emission_width_at_300_K_eV": 0.35}}, "structure": {"cell": {"a": 5.542, "c": 11.049}, "sites": [["Zn", "2a", 0, 0, 0], ["Zn", "4d", 0, 0.5, 0.25], ["Be", "2b", 0, 0, 0.5], ["Se", "8i", 0.2342, 0.2342, 0.3815]], "relaxed_in": "r²SCAN", "starting_structure": "a calculated one from the Alexandria database"}, "ground_state": {"method": "r²SCAN", "program": "our DFT code", "energy_above_hull_meV_per_atom": 10, "magnetic_order": "none"}, "notes_on_the_results": {"notes": ["Charges from +3 to −3 were calculated, in a supercell of 48 atoms whose images lie 10.4 Å apart. There, at one mean-value k-point, away from Γ, VASP relaxed 38 defect structures with PBEsol, and then, with r²SCAN, the best at each charge that the defect held. A relaxation stops, often at its first step in the second functional, once it is predicted to gain under 4 meV more in the first or 8 meV in the second, and that gain is counted. One that runs out of steps may have up to 50 meV left. The size correction (after Kumagai and Oba) uses a static permittivity of 9.0 to 9.1 by axis. Of two sites it is on the one that is lowest at a charge of +3, by 0.06 eV in PBEsol. Its other charges were started only there, and on another site its levels may differ.", "Aligned by the mean electrostatic potential, HSE06's valence-band top lies 0.33 eV below r²SCAN's, and its conduction-band bottom 0.18 eV above r²SCAN's, whose gap is 2.47 eV with the supercell's settings. Unless it is said below, a deep level stays put while those edges move, so its depth changes by that edge's shift.", "No negative state was found to be stable in the gap (though the crossing (0/−2) lies only 0.04 eV inside the conduction band).", "At a charge of +1, with two unpaired electrons and 90% of the atoms' spin on one V, it has 4 Se at 2.46 Å, where Zn had 4 Se at 2.44 Å. At a charge of 0, with three unpaired electrons and 94% of the atoms' spin on one V, it has 4 Se at 2.50 to 2.53 Å, where Zn had 4 Se at 2.44 Å.", "These energies put the crystal 10 meV per atom above its competing phases of other formulas, which is within the functional's error, so it is taken as level with them, which narrows the chemical potentials' range or fixes them.", "At a charge of 0 the defect can capture a hole from the valence-band top, which frees 1.49 eV. The atoms then move, by 3.2 amu^½ Å in mass-weighted distance, and give 0.39 eV to phonons, so the emission peaks at 1.10 eV. Of that relaxation, 0.11 eV is the correction for the cell's size, mostly for the ions' polarisation beyond it. The motion and its forces are only those within the cell. By the forces that set off that motion, the phonons' mean energy is 28 meV, and so the Huang–Rhys factor is 14. That makes the band 0.25 eV wide at half its height in the cold, and 0.35 eV at 300 K. The two states' parabolas cross 0.76 eV up, which is the classical barrier to capture without light. Any error in HSE06's gap passes into these energies. Stiff modes rule the phonons' mean energy, so the Huang–Rhys factor is a lower bound. This isn't the light of a transition within V's own d or f shells, which wasn't calculated. In our tests in GaN, this method's emission peaks were 0.15 to 0.9 eV too low.", "With the Fermi level less than 0.25 eV above the valence-band top its energy is below zero, so it would form until it had pushed the Fermi level back.", "The size correction reaches 1.8 eV, so the energy at a charge of +3 is less sure. Only the nearest neighbours are listed, so longer bonds may be left out. HSE06 often makes so wide a gap too narrow, by a few tenths of an eV or, in the widest, by over 2 eV, so levels may lie further from one edge or both than is given, and one just inside the true gap may be missed. The edges' error also passes into the formation energies of charged states, and of those with a shallow or localised carrier."]}, "run_times": {"this_property": ["Our DFT code, r²SCAN single point (8 atoms, 75 k-points): 7 s on 4 vCPUs (AMD EPYC).", "Our DFT code, HSE06 single point (8 atoms, 75 k-points): 23 s on 16 vCPUs (AMD EPYC).", "Our DFT code, r²SCAN single point with band energies (8 atoms, 147 k-points, bands at 4 k-points): 8 s on 4 vCPUs (AMD EPYC).", "Our DFT code, r²SCAN DFPT Γ-point phonons, permittivity and Born charges with their ground state (8 atoms, 5×5×5 k-mesh, further k-points of its own for the field's response): 26 s on 16 vCPUs (AMD EPYC).", "pydefect, finite-size charge corrections, 43 runs: 2 to 3 s each on 4 vCPUs, summing to 92 s.", "Its runs, timed or not, include those on the perfect crystal, and any on an element, but not those behind its hull of competing phases."]}}